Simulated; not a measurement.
{"material": "amorphous SiO₂/largely crystalline HfO₂ with an oxide layer of 75% Gd and 25% Mg", "family": "dipole layers between amorphous silica and largely crystalline hafnia", "design": {"dopant": "Gd", "codopant": "Mg", "share": 25}, "added_cations_1e14_per_cm2": {"Gd": 5.44, "Mg": 1.81}, "method": "Learned potentials made this structure. NEP89 quenched the two films, and PET-MAD relaxed them, and then, with every mass set to 25 u, melted the middle of the stack at 5000 K, held it at 3200 K for 4.5 ps, cooled it to 1400 K in 9 ps and then to 100 K, and relaxed it. r²SCAN in VASP at 420 eV (PAW, Γ point, dipole correction) then relaxed it for up to 12 steps, towards 0.12 eV/Å. Atoms tagged 0 stayed where the potentials put them, and those tagged 2 moved as one body. A threshold shift is the vacuum step of a blank, which is the same stack with a layer of HfO₂, less this stack's. The learned potential is poor for open 4f shells, so it melted Y in place of Gd, and only the DFT relaxation tells the two apart. There Gd is trivalent, with its 4f electrons held in the core, so their levels are left out of the gap. Our DFT code has no PAW file of Eu, Gd or Yb with 4f in the core, so VASP calculated these cells. The undoped ones are our DFT code's.", "check_against_measurements": "This method missed its check: for six elements, differences between mean shifts were 0.32 V off, where 0.25 was allowed and predicting no change gives 0.44. That supports a large change's direction, and not its size. The other quantities are unchecked. Measured with Gd alone, in other stacks: about −0.35 V from a cap of unknown dose, though +0.11 V without the gate's silicon overlayer (Caraveo-Frescas et al., Applied Physics Letters, 2012).", "limits": "There is no silicon channel, gate metal or fixed charge, and the layer was put at the interface by hand. The potentials have no explicit long-range electrostatics. PET-MAD's energies favour large dipoles more than r²SCAN's do, so it probably exaggerates differences between layers. The slab's free faces can set its gap. The melt's height is fixed by an assumed volume for each oxide, which the added thickness mostly repeats.", "note": "This is one small glass. Its step scatters from glass to glass by 0.6 to 1.2 V, depending on the layer, so only the mean of many is a prediction. A state's shares are of its weight inside VASP's PAW spheres, and another division would give other shares.", "zero_of_the_shifts": "The blank only adds HfO₂ to HfO₂, which should shift nothing, yet its vacuum step lies 0.26 ± 0.05 V from that of the stack with no layer, for an unknown cause. So the zero of these shifts is unsure by about that much, and those from the blank were mostly more negative than the measured ones.", "threshold_shift_of_all_cells_V": {"mean": -0.456, "standard_error": 0.075, "cells": 126, "mean_from_the_stack_with_no_layer": -0.186}, "r2SCAN": {"vacuum_step_hafnia_less_silica_eV": -1.649, "slab_gap_eV": 3.767, "highest_filled_state_shares": {"O": 0.91, "Si": 0.0, "Hf": 0.02, "Gd": 0.07, "Mg": 0.0}, "lowest_empty_state_shares": {"O": 0.14, "Si": 0.0, "Hf": 0.85, "Gd": 0.0, "Mg": 0.0}, "threshold_shift_V": 0.254, "largest_force_left_eV_per_angstrom": 0.079, "dopants": {"Gd": {"effective_coordination_number": 5.03, "oxygen_bond_angstrom": 2.295, "share_of_its_oxygens_on_Si": 0.52, "share_of_its_oxygens_on_Hf": 0.58}, "Mg": {"effective_coordination_number": 4.31, "oxygen_bond_angstrom": 1.998, "share_of_its_oxygens_on_Si": 0.33, "share_of_its_oxygens_on_Hf": 0.78}}, "Si_O_Si_bridges": 41, "oxygens_on_one_Si": 14, "O_O_bonds": 0}, "structure_from_the_learned_potentials": {"cell_angstrom": [10.5, 10.5, 29.0], "elements": "O O Si O Si O O O O O Si Si O O O O O O O Si O O Si O O O O O Si O O O O Si O Si O Si O O Si O O O Si O O O Si O Si Si Si Si Si O O O O O O O O O Si Si Si Si O Si O Si O O O Hf O O O O O O O Hf Hf O O O O O Hf Hf O O O O O O Hf Hf O O Hf O Hf O O Hf Hf O Hf Hf O O Hf O Hf O O Hf O O O O O O Hf O Hf O O Hf O O O Hf O Hf Hf O O Hf Hf O Gd O Mg O O Mg O O Gd Gd Gd Gd O Gd O O O O O", "tags": "1110110010000111110001001100101010111010100110110100000000110000011111112122121211122221112122111121111112211221122212222121222211221112112221121111111111111111111", "positions_angstrom": [[3.461, 4.837, 11.722], [10.213, 3.975, 9.264], [1.907, 0.658, 9.499], [2.556, 7.418, 8.727], [2.398, 0.167, 14.757], [3.846, 2.299, 12.809], [2.048, 0.667, 7.9], [3.734, 3.728, 5.967], [0.458, 7.518, 10.249], [0.396, 8.59, 7.683], [4.088, 7.032, 8.377], [5.14, 9.681, 6.848], [4.251, 5.845, 7.289], [2.411, 0.065, 13.054], [9.894, 9.002, 13.03], [6.642, 3.522, 12.58], [3.414, 7.439, 11.758], [1.208, 5.598, 12.736], [7.866, 5.01, 7.578], [4.957, 4.532, 6.651], [5.914, 10.472, 8.049], [8.301, 10.495, 9.231], [1.022, 4.642, 8.54], [4.654, 8.32, 7.587], [6.555, 1.231, 10.584], [6.305, 9.108, 10.265], [7.579, 8.41, 7.878], [7.849, 2.363, 8.317], [1.701, 6.134, 14.286], [9.134, 9.117, 5.806], [0.892, 3.402, 11.534], [1.551, 3.405, 7.628], [6.964, 4.259, 9.959], [1.189, 8.236, 9.031], [7.772, 8.132, 14.357], [10.388, 2.812, 10.373], [7.436, 10.024, 12.418], [7.139, 3.821, 8.397], [4.823, 10.415, 12.077], [9.204, 5.132, 5.435], [1.842, 4.729, 11.448], [6.347, 9.361, 5.772], [3.873, 10.435, 6.175], [1.889, 5.099, 9.837], [8.388, 9.374, 13.536], [7.524, 7.031, 5.691], [5.746, 5.787, 11.961], [0.59, 1.5, 9.779], [2.306, 0.413, 6.316], [1.684, 9.594, 9.873], [7.704, 5.474, 6.029], [7.001, 9.549, 8.873], [0.225, 5.644, 5.822], [2.143, 3.384, 6.087], [7.676, 8.526, 6.253], [5.615, 3.677, 7.868], [6.231, 4.824, 5.622], [2.024, 1.841, 5.583], [4.773, 6.464, 9.709], [8.935, 2.242, 10.774], [0.423, 7.21, 5.366], [0.58, 5.734, 7.416], [1.295, 9.807, 5.651], [1.266, 4.502, 5.258], [0.193, 8.676, 6.091], [4.346, 6.258, 11.265], [7.013, 4.694, 11.537], [7.92, 1.499, 9.727], [8.435, 5.343, 11.867], [6.26, 10.326, 11.377], [3.034, 1.106, 10.565], [3.546, 0.923, 12.122], [9.228, 6.928, 21.908], [5.49, 9.653, 17.32], [7.478, 9.681, 23.681], [5.73, 8.392, 23.302], [9.891, 8.322, 16.486], [2.232, 4.408, 21.718], [0.358, 9.826, 19.534], [3.982, 1.998, 23.74], [4.191, 5.508, 20.023], [2.804, 1.585, 15.344], [4.741, 3.48, 15.851], [9.234, 3.15, 23.306], [0.479, 0.564, 22.207], [5.736, 4.4, 21.721], [0.484, 1.998, 23.735], [0.566, 5.694, 20.117], [0.255, 3.265, 19.487], [6.897, 8.316, 19.566], [9.228, 8.393, 23.3], [5.675, 6.689, 19.016], [3.975, 9.682, 23.676], [7.479, 7.241, 23.728], [7.913, 2.488, 16.555], [4.049, 0.497, 20.135], [5.667, 4.701, 17.986], [7.353, 5.667, 20.067], [7.48, 5.809, 22.201], [3.629, 8.638, 17.144], [3.453, 3.242, 18.415], [10.113, 1.297, 17.337], [1.901, 4.239, 19.535], [4.229, 8.44, 19.235], [9.423, 1.634, 15.459], [3.977, 7.243, 23.727], [3.98, 4.438, 23.673], [3.738, 4.849, 16.9], [0.218, 6.603, 17.351], [0.475, 9.684, 23.672], [3.978, 5.812, 22.201], [8.126, 1.514, 18.363], [7.582, 0.331, 20.116], [7.484, 1.996, 23.742], [3.98, 0.564, 22.214], [0.481, 4.439, 23.669], [0.49, 9.937, 17.515], [5.734, 9.651, 21.723], [2.23, 6.931, 21.904], [5.734, 3.147, 23.308], [2.232, 1.679, 21.919], [9.296, 4.993, 17.551], [5.729, 6.925, 21.911], [1.828, 5.234, 17.722], [2.227, 9.654, 21.718], [9.232, 4.404, 21.718], [2.233, 3.15, 23.304], [5.733, 1.675, 21.926], [7.399, 4.711, 16.837], [9.551, 7.256, 18.904], [9.23, 1.679, 21.922], [7.481, 0.562, 22.215], [9.911, 3.015, 14.282], [4.357, 6.749, 17.188], [1.769, 7.728, 14.069], [2.229, 8.395, 23.297], [2.99, 5.365, 14.906], [5.678, 10.029, 19.424], [0.479, 5.814, 22.196], [7.484, 4.437, 23.676], [9.224, 9.654, 21.721], [8.877, 8.912, 19.732], [9.242, 4.777, 19.605], [0.48, 7.243, 23.723], [4.088, 1.533, 17.029], [8.502, 0.019, 14.758], [2.526, 9.659, 19.766], [8.573, 9.915, 17.987], [7.431, 5.026, 14.993], [0.166, 8.568, 14.752], [2.524, 10.404, 17.846], [7.036, 6.7, 17.348], [4.835, 3.944, 13.618], [1.461, 8.407, 11.951], [7.528, 8.586, 16.434], [5.561, 3.424, 19.715], [7.89, 3.21, 19.343], [9.201, 4.947, 13.772], [1.676, 8.036, 17.52], [0.334, 5.996, 15.221], [0.854, 10.36, 15.312], [6.025, 1.479, 18.428], [3.432, 9.559, 15.372]]}, "structure_after_r2SCAN": {"cell_angstrom": [10.5, 10.5, 29.0], "elements": "O O Si O Si O O O O O Si Si O O O O O O O Si O O Si O O O O O Si O O O O Si O Si O Si O O Si O O O Si O O O Si O Si Si Si Si Si O O O O O O O O O Si Si Si Si O Si O Si O O O Hf O O O O O O O Hf Hf O O O O O Hf Hf O O O O O O Hf Hf O O Hf O Hf O O Hf Hf O Hf Hf O O Hf O Hf O O Hf O O O O O O Hf O Hf O O Hf O O O Hf O Hf Hf O O Hf Hf O Gd O Mg O O Mg O O Gd Gd Gd Gd O Gd O O O O O", "tags": "1110110010000111110001001100101010111010100110110100000000110000011111112122121211122221112122111121111112211221122212222121222211221112112221121111111111111111111", "positions_angstrom": [[3.516, 4.84, 11.69], [10.227, 3.966, 9.277], [1.954, 0.662, 9.497], [2.556, 7.418, 8.727], [2.376, 0.346, 14.665], [4.124, 2.294, 12.749], [2.048, 0.667, 7.9], [3.734, 3.728, 5.967], [0.464, 7.527, 10.251], [0.396, 8.59, 7.683], [4.088, 7.032, 8.377], [5.14, 9.681, 6.848], [4.251, 5.845, 7.289], [2.437, 0.201, 12.984], [10.009, 9.092, 12.937], [7.035, 3.717, 12.621], [3.505, 7.448, 11.768], [1.281, 5.679, 12.679], [7.866, 5.01, 7.578], [4.957, 4.532, 6.651], [5.914, 10.472, 8.049], [8.301, 10.494, 9.244], [1.022, 4.642, 8.54], [4.654, 8.32, 7.587], [6.57, 1.231, 10.605], [6.295, 9.09, 10.245], [7.579, 8.41, 7.878], [7.849, 2.363, 8.317], [1.745, 6.156, 14.242], [9.134, 9.117, 5.806], [0.935, 3.436, 11.537], [1.551, 3.405, 7.628], [6.994, 4.265, 9.95], [1.189, 8.236, 9.031], [7.985, 8.069, 14.252], [10.428, 2.811, 10.393], [7.47, 9.979, 12.372], [7.139, 3.821, 8.397], [4.837, 10.35, 12.054], [9.204, 5.132, 5.435], [1.89, 4.759, 11.425], [6.347, 9.361, 5.772], [3.873, 10.435, 6.175], [1.917, 5.106, 9.813], [8.489, 9.378, 13.447], [7.524, 7.031, 5.691], [5.808, 5.784, 11.918], [0.646, 1.5, 9.827], [2.306, 0.413, 6.316], [1.724, 9.597, 9.852], [7.704, 5.474, 6.029], [7.001, 9.549, 8.873], [0.225, 5.644, 5.822], [2.143, 3.384, 6.087], [7.676, 8.526, 6.253], [5.615, 3.677, 7.868], [6.231, 4.824, 5.622], [2.024, 1.841, 5.583], [4.802, 6.464, 9.692], [8.969, 2.232, 10.774], [0.423, 7.21, 5.366], [0.58, 5.734, 7.416], [1.295, 9.807, 5.651], [1.266, 4.502, 5.258], [0.193, 8.676, 6.091], [4.393, 6.253, 11.246], [7.161, 4.841, 11.454], [7.935, 1.504, 9.736], [8.534, 5.616, 11.693], [6.278, 10.298, 11.359], [3.119, 1.132, 10.518], [3.646, 0.959, 12.069], [9.305, 6.955, 21.736], [5.545, 9.666, 17.164], [7.555, 9.708, 23.509], [5.808, 8.419, 23.129], [9.979, 8.354, 16.397], [2.309, 4.436, 21.546], [0.404, 9.916, 19.417], [4.059, 2.025, 23.568], [4.24, 5.56, 19.876], [2.66, 1.8, 15.243], [4.823, 3.489, 15.771], [9.311, 3.177, 23.134], [0.556, 0.592, 22.035], [5.813, 4.427, 21.549], [0.561, 2.026, 23.562], [0.623, 5.718, 19.948], [0.327, 3.298, 19.322], [6.962, 8.368, 19.39], [9.306, 8.42, 23.128], [5.768, 6.708, 18.887], [4.052, 9.71, 23.503], [7.556, 7.268, 23.556], [8.017, 2.521, 16.4], [4.146, 0.568, 19.973], [5.714, 4.733, 17.88], [7.447, 5.71, 19.919], [7.557, 5.836, 22.029], [3.685, 8.681, 17.015], [3.504, 3.28, 18.28], [10.171, 1.329, 17.218], [1.974, 4.278, 19.375], [4.284, 8.512, 19.062], [9.536, 1.636, 15.309], [4.054, 7.27, 23.555], [4.057, 4.465, 23.501], [3.8, 4.887, 16.782], [0.295, 6.644, 17.25], [0.552, 9.711, 23.5], [4.055, 5.839, 22.029], [8.215, 1.538, 18.183], [7.65, 0.385, 19.961], [7.561, 2.023, 23.57], [4.057, 0.592, 22.041], [0.558, 4.466, 23.497], [0.545, 9.976, 17.408], [5.811, 9.678, 21.551], [2.308, 6.958, 21.731], [5.811, 3.174, 23.136], [2.31, 1.706, 21.747], [9.35, 5.066, 17.433], [5.806, 6.952, 21.739], [1.906, 5.285, 17.594], [2.304, 9.682, 21.545], [9.309, 4.431, 21.546], [2.31, 3.177, 23.132], [5.81, 1.702, 21.754], [7.44, 4.69, 16.78], [9.649, 7.36, 18.771], [9.308, 1.706, 21.75], [7.558, 0.589, 22.042], [9.906, 3.058, 14.156], [4.41, 6.794, 17.042], [1.869, 7.762, 14.096], [2.306, 8.422, 23.125], [3.036, 5.377, 14.846], [5.752, 10.07, 19.246], [0.556, 5.841, 22.024], [7.561, 4.464, 23.504], [9.301, 9.681, 21.549], [8.935, 8.966, 19.594], [9.321, 4.761, 19.457], [0.557, 7.27, 23.551], [4.131, 1.516, 16.817], [8.55, 0.025, 14.67], [2.605, 9.729, 19.611], [8.656, 9.958, 17.857], [7.318, 5.071, 14.957], [0.22, 8.587, 14.673], [2.556, 10.444, 17.734], [7.098, 6.692, 17.267], [5.073, 4.0, 13.578], [1.537, 8.432, 11.926], [7.593, 8.59, 16.336], [5.575, 3.364, 19.567], [7.937, 3.258, 19.12], [9.088, 5.0, 13.671], [1.757, 8.083, 17.389], [0.365, 6.016, 15.15], [0.851, 10.433, 15.198], [6.121, 1.469, 18.234], [3.495, 9.844, 15.332]]}, "run_times": ["melt and quench of 2 cells with the learned potential PET-MAD, 64 runs (163 atoms): 2,871 to 4,697 s each on 4 vCPUs (AMD EPYC).", "r²SCAN relaxation in VASP, 126 runs (163 atoms): 988 to 4,144 s each on 16 vCPUs (AMD EPYC, Intel Xeon).", "HSE06 single point in VASP, 4 runs (163 atoms): 1,244 to 1,640 s each on 16 vCPUs (AMD EPYC, Intel Xeon)."]}